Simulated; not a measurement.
{"formula": "MgPt5P", "space_group": "P4/mmm", "property": "pair of antisites", "of": {"defect": "Mg and Pt on each other's sites", "charge": 0}, "method": {"name": "r²SCAN supercell, relaxed in a fixed cell", "program": "dft", "known_error": "It wasn't checked against measurement; in our tests larger cells changed it by up to 0.52 eV, and may change it by more where the two atoms aren't neighbours or leave their sites."}, "notes": ["Two nearby atoms of unlike elements, from among Mg and Pt, were exchanged in a supercell of 56 atoms that repeats every 10.5 Å, and all atoms were relaxed in the fixed cell.", "An element's sites are numbered in the order in which the structure lists them.", "The values leave out spin–orbit coupling."], "structure": {"cell": {"a": 3.909, "c": 6.96}, "sites": [["Mg", "1a", 0, 0, 0], ["Pt", "1c", 0.5, 0.5, 0], ["Pt", "4i", 0, 0.5, 0.2921], ["P", "1d", 0.5, 0.5, 0.5]], "relaxed_in": "r²SCAN", "starting_structure": "a calculated one from the Materials Project"}, "values": {"energy_to_exchange_two_nearby_atoms_eV": 2.33}, "ground_state": {"method": "r²SCAN", "program": "dft", "energy_above_hull_meV_per_atom": 0, "magnetic_order": "none"}, "notes_on_the_results": {"notes": ["The cheapest pair is Mg–Pt2 (2.82 Å), whose exchange takes 2.33 eV.", "The mean distance to the atoms that were nearest to each site goes from 2.80 to 2.78 Å with Pt on Mg's site (11 Pt and 1 Mg, which end at 2.67 to 2.89 Å) and from 2.43 to 2.63 Å with Mg on Pt2's site (2 P).", "The final run's finer k-points raised the swap's energy by 0.09 eV, which is included. A learned potential (PET-OMat) gave DFT its first guesses, and found no other low minimum by pushing the atoms around this pair, leaving aside any in which it goes back. Also relaxed: Mg–Pt1 (2.76 Å), 0.08 eV higher."]}, "run_times": {"this_property": ["The learned potential PET-OMat, relaxations of a supercell with an antisite pair (56 atoms, 2 defect positions): 23 s on 16 vCPUs (Intel Xeon).", "r²SCAN relaxation in a fixed cell, 3 runs (56 atoms, 16 k-points, 4 steps): 25 to 39 s each on 16 vCPUs (AMD EPYC), summing to 1.7 min.", "r²SCAN single point, 6 runs (56 atoms): from 38 s (16 k-points, spin-polarised) to 4.2 min (192 k-points) on 16 vCPUs, summing to 11 min.", "r²SCAN single point, 2 runs (7 atoms): 5 s (128 k-points) and 19 s (1,536 k-points) on 4 vCPUs (AMD EPYC).", "Together these used 3.4 vCPU-hours.", "Its runs, timed or not, include those on the perfect crystal."]}}